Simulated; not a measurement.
{"series": "The cleavage of MnP-type crystals on (1 0 0)", "what_changes": "the crystal", "about": "These values are gathered from the members' own records, and the series may have further members that aren't given here. A pair of members is compared in the methods that have both. The methods disagree on it if two put it in opposite orders, each by more than any stated margin, and it's otherwise too close to tell if one is within that margin. Signs are counted likewise. A percentage is null where the mean size is within the margin. Agreement between methods doesn't show that they're right.", "quantities": [{"quantity": "the lowest relaxed work of separation, in J/m²", "methods_and_checks": ["The work of separation is the energy to part the crystal at a cut, per unit area, and so is the sum of the two new faces' energies. The rigid one moves the two sides apart with no atom relaxed, and the traction is its slope with the opening. r²SCAN relaxed a member in VASP 6.6.1 (a patched build), and any other functional is a single point on its structures, strained to its own lattice but for HSE06 and r²SCAN+rVV10. The main method missed its check against published measurements, most of them taken from abstracts or at second hand: Griffith's toughness was off by 64% (1.3 MPa√m) at the median of 12 measured planes of metallic crystals, and too low in 9, as plastic flow adds to the real one, and the order was right in 60% of the pairs whose measurements differ by over 30%. The plane of lowest toughness was one that is seen to cleave most readily in 36 of 47 crystals."], "members": [{"member": "NiSi", "note": "The wider slab's relaxation reaches its held middle, whose bonds changed by up to 7.6% and whose forces reach 0.3 eV/Å. So a thicker slab may give a lower work.", "r2SCAN": 4.28, "PBEsol": 4.57, "RPBE": 3.57, "r2SCAN+rVV10": 4.84}, {"member": "NiGe", "r2SCAN": 3.44, "PBEsol": 3.6, "RPBE": 2.53, "r2SCAN+rVV10": 4.01}, {"member": "PdSi", "r2SCAN": 3.0, "PBEsol": 3.39, "RPBE": 2.41, "r2SCAN+rVV10": 3.54}, {"member": "PdGe", "r2SCAN": 2.66, "PBEsol": 2.92, "RPBE": 1.953, "r2SCAN+rVV10": 3.2}, {"member": "IrSi", "r2SCAN": 5.23, "PBEsol": 5.45, "RPBE": 4.37, "r2SCAN+rVV10": 5.85}, {"member": "PtSi", "note": "In r²SCAN this structure is unstable, or nearly so, even with no load: its lowest phonon is 0.87i THz at Γ, and its stiffness's least eigenvalue 54 GPa. So the values are those of a crystal that may distort only as far as its cell and symmetry allow. The real crystal is stable. ", "r2SCAN": 3.18, "PBEsol": 3.48, "RPBE": 2.51, "r2SCAN+rVV10": 3.78}, {"member": "PtGe", "note": "Even in the plane's own cell, the clean faces are a reconstruction that the search found, and which may need heat to form. Relaxed as they were cut, their work without spin is 0.28 J/m², or 11%, higher. ", "r2SCAN": 2.4, "PBEsol": 2.73, "RPBE": 1.713, "r2SCAN+rVV10": 2.98}], "agreement": {"margin": 0.03, "all methods": {"on_each_member's_sign": {"agree": 7, "disagree": 0}, "on_each_pair's_order": {"agree": 20, "disagree": 0, "too_close_to_tell": 1}}, "PBEsol against r2SCAN": {"on_each_member's_sign": {"agree": 7, "disagree": 0}, "on_each_pair's_order": {"agree": 21, "disagree": 0}, "mean_difference": 0.279, "mean_absolute_difference_as_percent_of_the_mean_size": 8.1, "mean_absolute_difference_in_changes_between_members_as_percent_of_their_mean_size": 7.8}, "RPBE against r2SCAN": {"on_each_member's_sign": {"agree": 7, "disagree": 0}, "on_each_pair's_order": {"agree": 20, "disagree": 0, "too_close_to_tell": 1}, "mean_difference": -0.733, "mean_absolute_difference_as_percent_of_the_mean_size": 21.2, "mean_absolute_difference_in_changes_between_members_as_percent_of_their_mean_size": 11.2}, "r2SCAN+rVV10 against r2SCAN": {"on_each_member's_sign": {"agree": 7, "disagree": 0}, "on_each_pair's_order": {"agree": 21, "disagree": 0}, "mean_difference": 0.573, "mean_absolute_difference_as_percent_of_the_mean_size": 16.6, "mean_absolute_difference_in_changes_between_members_as_percent_of_their_mean_size": 3.1}}}, {"quantity": "the rigid work of separation, in J/m²", "methods_and_checks": ["The work of separation is the energy to part the crystal at a cut, per unit area, and so is the sum of the two new faces' energies. The rigid one moves the two sides apart with no atom relaxed, and the traction is its slope with the opening. r²SCAN relaxed a member in VASP 6.6.1 (a patched build), and any other functional is a single point on its structures, strained to its own lattice but for HSE06 and r²SCAN+rVV10. The main method missed its check against published measurements, most of them taken from abstracts or at second hand: Griffith's toughness was off by 64% (1.3 MPa√m) at the median of 12 measured planes of metallic crystals, and too low in 9, as plastic flow adds to the real one, and the order was right in 60% of the pairs whose measurements differ by over 30%. The plane of lowest toughness was one that is seen to cleave most readily in 36 of 47 crystals."], "members": [{"member": "NiSi", "note": "The wider slab's relaxation reaches its held middle, whose bonds changed by up to 7.6% and whose forces reach 0.3 eV/Å. So a thicker slab may give a lower work.", "r2SCAN": 4.9, "PBEsol": 5.05, "RPBE": 3.96, "r2SCAN+rVV10": 5.46}, {"member": "NiGe", "r2SCAN": 4.11, "PBEsol": 4.25, "RPBE": 3.12, "r2SCAN+rVV10": 4.69}, {"member": "PdSi", "r2SCAN": 3.58, "PBEsol": 3.83, "RPBE": 2.8, "r2SCAN+rVV10": 4.13}, {"member": "PdGe", "r2SCAN": 3.25, "PBEsol": 3.52, "RPBE": 2.4, "r2SCAN+rVV10": 3.82}, {"member": "IrSi", "r2SCAN": 5.73, "PBEsol": 5.85, "RPBE": 4.78, "r2SCAN+rVV10": 6.36}, {"member": "PtSi", "note": "In r²SCAN this structure is unstable, or nearly so, even with no load: its lowest phonon is 0.87i THz at Γ, and its stiffness's least eigenvalue 54 GPa. So the values are those of a crystal that may distort only as far as its cell and symmetry allow. The real crystal is stable. ", "r2SCAN": 3.62, "PBEsol": 3.82, "RPBE": 2.89, "r2SCAN+rVV10": 4.21}, {"member": "PtGe", "note": "Even in the plane's own cell, the clean faces are a reconstruction that the search found, and which may need heat to form. Relaxed as they were cut, their work without spin is 0.28 J/m², or 11%, higher. ", "r2SCAN": 3.17, "PBEsol": 3.34, "RPBE": 2.36, "r2SCAN+rVV10": 3.77}], "agreement": {"margin": 0.03, "all methods": {"on_each_member's_sign": {"agree": 7, "disagree": 0}, "on_each_pair's_order": {"agree": 20, "disagree": 0, "too_close_to_tell": 1}}, "PBEsol against r2SCAN": {"on_each_member's_sign": {"agree": 7, "disagree": 0}, "on_each_pair's_order": {"agree": 20, "disagree": 0, "too_close_to_tell": 1}, "mean_difference": 0.186, "mean_absolute_difference_as_percent_of_the_mean_size": 4.6, "mean_absolute_difference_in_changes_between_members_as_percent_of_their_mean_size": 6.3}, "RPBE against r2SCAN": {"on_each_member's_sign": {"agree": 7, "disagree": 0}, "on_each_pair's_order": {"agree": 21, "disagree": 0}, "mean_difference": -0.864, "mean_absolute_difference_as_percent_of_the_mean_size": 21.3, "mean_absolute_difference_in_changes_between_members_as_percent_of_their_mean_size": 10.9}, "r2SCAN+rVV10 against r2SCAN": {"on_each_member's_sign": {"agree": 7, "disagree": 0}, "on_each_pair's_order": {"agree": 21, "disagree": 0}, "mean_difference": 0.583, "mean_absolute_difference_as_percent_of_the_mean_size": 14.4, "mean_absolute_difference_in_changes_between_members_as_percent_of_their_mean_size": 3.0}}}, {"quantity": "the peak of the rigid traction, in GPa", "methods_and_checks": ["The work of separation is the energy to part the crystal at a cut, per unit area, and so is the sum of the two new faces' energies. The rigid one moves the two sides apart with no atom relaxed, and the traction is its slope with the opening. r²SCAN relaxed a member in VASP 6.6.1 (a patched build), and any other functional is a single point on its structures, strained to its own lattice but for HSE06 and r²SCAN+rVV10. The main method missed its check against published measurements, most of them taken from abstracts or at second hand: Griffith's toughness was off by 64% (1.3 MPa√m) at the median of 12 measured planes of metallic crystals, and too low in 9, as plastic flow adds to the real one, and the order was right in 60% of the pairs whose measurements differ by over 30%. The plane of lowest toughness was one that is seen to cleave most readily in 36 of 47 crystals."], "members": [{"member": "NiSi", "note": "The wider slab's relaxation reaches its held middle, whose bonds changed by up to 7.6% and whose forces reach 0.3 eV/Å. So a thicker slab may give a lower work.", "r2SCAN": 35.2, "PBEsol": 35.6, "RPBE": 29.9, "r2SCAN+rVV10": 36.5}, {"member": "NiGe", "r2SCAN": 28.6, "PBEsol": 29.1, "RPBE": 23.1, "r2SCAN+rVV10": 30.2}, {"member": "PdSi", "r2SCAN": 25.4, "PBEsol": 27.1, "RPBE": 21.8, "r2SCAN+rVV10": 26.8}, {"member": "PdGe", "r2SCAN": 20.6, "PBEsol": 22.3, "RPBE": 16.6, "r2SCAN+rVV10": 22.2}, {"member": "IrSi", "r2SCAN": 44.3, "PBEsol": 44.5, "RPBE": 38.9, "r2SCAN+rVV10": 45.7}, {"member": "PtSi", "note": "In r²SCAN this structure is unstable, or nearly so, even with no load: its lowest phonon is 0.87i THz at Γ, and its stiffness's least eigenvalue 54 GPa. So the values are those of a crystal that may distort only as far as its cell and symmetry allow. The real crystal is stable. ", "r2SCAN": 27.3, "PBEsol": 28.2, "RPBE": 23.6, "r2SCAN+rVV10": 28.7}, {"member": "PtGe", "note": "Even in the plane's own cell, the clean faces are a reconstruction that the search found, and which may need heat to form. Relaxed as they were cut, their work without spin is 0.28 J/m², or 11%, higher. ", "r2SCAN": 23.6, "PBEsol": 24.3, "RPBE": 18.8, "r2SCAN+rVV10": 25.2}], "agreement": {"margin": 0.3, "all methods": {"on_each_member's_sign": {"agree": 7, "disagree": 0}, "on_each_pair's_order": {"agree": 20, "disagree": 1}}, "PBEsol against r2SCAN": {"on_each_member's_sign": {"agree": 7, "disagree": 0}, "on_each_pair's_order": {"agree": 21, "disagree": 0}, "mean_difference": 0.871, "mean_absolute_difference_as_percent_of_the_mean_size": 3.0, "mean_absolute_difference_in_changes_between_members_as_percent_of_their_mean_size": 7.7}, "RPBE against r2SCAN": {"on_each_member's_sign": {"agree": 7, "disagree": 0}, "on_each_pair's_order": {"agree": 20, "disagree": 1}, "mean_difference": -4.61, "mean_absolute_difference_as_percent_of_the_mean_size": 15.8, "mean_absolute_difference_in_changes_between_members_as_percent_of_their_mean_size": 10.7}, "r2SCAN+rVV10 against r2SCAN": {"on_each_member's_sign": {"agree": 7, "disagree": 0}, "on_each_pair's_order": {"agree": 21, "disagree": 0}, "mean_difference": 1.47, "mean_absolute_difference_as_percent_of_the_mean_size": 5.0, "mean_absolute_difference_in_changes_between_members_as_percent_of_their_mean_size": 1.5}}}, {"quantity": "Griffith's toughness at its least, in MPa√m", "methods_and_checks": ["The work of separation is the energy to part the crystal at a cut, per unit area, and so is the sum of the two new faces' energies. The rigid one moves the two sides apart with no atom relaxed, and the traction is its slope with the opening. r²SCAN relaxed a member in VASP 6.6.1 (a patched build), and any other functional is a single point on its structures, strained to its own lattice but for HSE06 and r²SCAN+rVV10. The main method missed its check against published measurements, most of them taken from abstracts or at second hand: Griffith's toughness was off by 64% (1.3 MPa√m) at the median of 12 measured planes of metallic crystals, and too low in 9, as plastic flow adds to the real one, and the order was right in 60% of the pairs whose measurements differ by over 30%. The plane of lowest toughness was one that is seen to cleave most readily in 36 of 47 crystals."], "members": [{"member": "NiSi", "note": "The wider slab's relaxation reaches its held middle, whose bonds changed by up to 7.6% and whose forces reach 0.3 eV/Å. So a thicker slab may give a lower work.", "r2SCAN": 1.04}, {"member": "NiGe", "r2SCAN": 0.84}, {"member": "PdSi", "r2SCAN": 0.77}, {"member": "PdGe", "r2SCAN": 0.63}, {"member": "IrSi", "r2SCAN": 1.33}, {"member": "PtGe", "note": "Even in the plane's own cell, the clean faces are a reconstruction that the search found, and which may need heat to form. Relaxed as they were cut, their work without spin is 0.28 J/m², or 11%, higher. ", "r2SCAN": 0.64}]}]}